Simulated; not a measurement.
{"formula": "Ca5Po4Se", "space_group": "Immm", "property": "relaxed structure and formation energy", "method": {"name": "r²SCAN+rVV10", "program": "our DFT code", "known_error": "On compounds with a large volume per atom in our tests, it missed measured formation enthalpies by 0.06 eV per atom and volumes by 1.7% on average."}, "notes": ["A learned potential took the relaxation's first steps, and DFT finished it. No distortion of lower symmetry was looked for, except any that an order of spins or orbitals brings, so the crystal may be unstable against one.", "The values with spin–orbit coupling rest on a further run, with no atom moved. All the others leave it out. In our tests on six compounds, our DFT code and VASP differed by 0.01 eV per atom on average in the coupling's effect on the formation energy.", "The hull is built from a list of measured and predicted phases of these elements, in the same method. Most of those were relaxed by a learned potential and then loosely by DFT, which in a few left the potential's cell as it was.", "Without spin–orbit coupling, which lowers free atoms of Tl, Pb, Bi and Po, the cohesive energy is too high.", "The density takes Po's mass number as 209.", "A label such as Ca1 counts that element's sites, in the structure's order.", "Our list of phases has no other structure of this formula, so none was compared.", "Nearly all the compounds of Po from which the hull is built are copies of like elements' compounds, so a missing competing phase is likelier than usual.", "Polonium has no stable isotope, so this crystal is radioactive.", "Without spin–orbit coupling, the gap in r²SCAN+rVV10 of a compound of Pb, Bi or Po can be far wider than the real one, as it is in PbTe and Bi₂Te₃.", "With spin–orbit coupling a gap in r²SCAN+rVV10 is usually too narrow, so it needn't be nearer the real one than the gap without."], "structure": {"cell": {"a": 4.496, "b": 6.406, "c": 22.634}, "sites": [["Ca", "2a", 0, 0, 0], ["Ca", "4i", 0, 0, 0.2027], ["Ca", "4i", 0, 0, 0.4105], ["Po", "4j", 0.5, 0, 0.0997], ["Po", "4j", 0.5, 0, 0.3049], ["Se", "2d", 0.5, 0, 0.5]], "relaxed_in": "r²SCAN+rVV10", "before_relaxation": {"source": "a guess, made by putting other elements into another crystal's structure, with its cell estimated from like compounds, by learned potentials and a fit to DFT's volumes", "space_group": "Immm", "cell": {"a": 4.525, "b": 6.431, "c": 22.712}, "sites": [["Ca", "2a", 0, 0, 0], ["Ca", "4i", 0, 0, 0.2026], ["Ca", "4i", 0, 0, 0.4104], ["Po", "4j", 0.5, 0, 0.0993], ["Po", "4j", 0.5, 0, 0.3044], ["Se", "2d", 0.5, 0, 0.5]]}}, "values": {"formation_energy_eV_per_atom": -1.745, "energy_above_hull_meV_per_atom": 28, "cohesive_energy_eV_per_atom": 4.1, "band_gap_eV": 1.64, "gap_is_direct": false, "least_direct_gap_eV": 1.91, "density_g_per_cm3": 5.68, "volume_Å3_per_atom": 32.59, "magnetic_order": "none", "formation_energy_with_spin_orbit_eV_per_atom": -1.654, "band_gap_with_spin_orbit_eV": 0.98, "least_direct_gap_with_spin_orbit_eV": 1.29, "dimensions_of_bonding": 3, "is_polar": false, "nearest_neighbours_Å": {"Ca–Se": 3.03, "Ca–Po": 3.18}, "neighbours": {"Ca1": "4 Po at 3.18 Å and 2 Se at 3.20 Å", "Ca2": "6 Po (2 at 3.21, 2 at 3.22 and 2 at 3.24 Å) [octahedron]", "Ca3": "2 Se at 3.03 Å and 4 Po (2 at 3.21 and 2 at 3.28 Å)", "Po1": "6 Ca (2 at 3.18, 2 at 3.21 and 2 at 3.24 Å) [octahedron]", "Po2": "6 Ca (2 at 3.21, 2 at 3.22 and 2 at 3.28 Å) [octahedron, angles 86 to 93°]", "Se": "6 Ca (4 at 3.03 and 2 at 3.20 Å) [SeCa₆ octahedron, angles 84 to 96°]"}, "lowest_mixture_of_other_formulas": [{"formula": "CaPo", "space_group": "Fm-3m", "share_of_atoms": 0.8, "formation_energy_eV_per_atom": -1.632, "structure_is_by_analogy": true}, {"formula": "CaSe", "space_group": "Fm-3m", "share_of_atoms": 0.2, "formation_energy_eV_per_atom": -2.337, "structure_is_from": "the Materials Project"}], "energy_above_that_mixture_meV_per_atom": 28}, "notes_on_the_results": {"notes": ["The formation energy is relative to fcc Ca, simple cubic Po and trigonal Se.", "The relaxed crystal is itself among the listed phases, one built by analogy with a form of Ca₅Te₄Se.", "No moments survive from a start with parallel spins.", "The band gap is indirect, from Γ to the zone-boundary point k = (0.5, 0, 0.5). The least direct gap lies at the zone-boundary point k = (0, 0, 1). Here k is in the reciprocal axes of the conventional cell."]}, "run_times": {"relaxation_and_ground_state": ["The learned potential PET-MAD, first guess at the structure, which DFT may not use (10 atoms): 11 s on 4 vCPUs (Intel Xeon).", "Our DFT code, r²SCAN+rVV10 single point, 3 runs (10 atoms): from 18 s (25 k-points) to 69 s (25 k-points, spin-polarised) on 4 vCPUs, summing to 2.4 min.", "Our DFT code, r²SCAN+rVV10 relaxation (10 atoms, 25 k-points, 6 steps): 2.3 min on 4 vCPUs (Intel Xeon).", "Our DFT code, r²SCAN+rVV10 single point with band energies (10 atoms, 25 k-points, bands at 52 k-points): 31 s on 16 vCPUs (Intel Xeon).", "Our DFT code, r²SCAN+rVV10 single point with band energies (10 atoms, 25 k-points, bands at 13 k-points): 36 s on 4 vCPUs (Intel Xeon).", "Our DFT code, r²SCAN+rVV10+SOC single point with band energies, 2 runs (10 atoms, 25 k-points): 89 s (bands at 9 k-points) and 4.3 min (with a search for the band edges over many further k-points) on 16 vCPUs.", "Together these used 2.0 vCPU-hours."]}}